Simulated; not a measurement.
{"formula": "CrNbO4", "space_group": "P2/c", "property": "magnetocrystalline anisotropy and orbital moments", "method": {"name": "r²SCAN with spin–orbit coupling, in the projected form, by second variation", "program": "dft", "known_error": "On insulators with first-row d³ or high-spin d⁵ ions in our tests, it missed the measured anisotropy by up to 0.35 meV per magnetic atom. On eight of those in the DFT code, second variation missed by up to 0.13 meV, which was half of that crystal's measured value, and gave the wrong sign for one with a tiny anisotropy. r²SCAN has no unique form for spins that can tilt. On 60 random magnets with small cells, in the DFT code but with older PAW data and coarser k-meshes, the spin–orbit part in its multicollinear form, which we trust less, differed from the projected form's by a median of 21%, and had the other sign for 6. In the projected form, second variation came within 10% of self-consistent runs for 56 of the 58 of those that had both."}, "notes": ["Spin–orbit coupling is added to the collinear state by second variation. In r²SCAN the spin moments within atomic spheres are Cr ±2.40 μB. This calculation leaves out the U, so its moments and gap differ from the ground state's. Without spin–orbit coupling, and on a rough k-mesh, the gap is about 1.9 eV.", "The anisotropy is for 0 K, and includes the dipolar energy. We haven't tested the orbital moments against measurements.", "The remaining notes are on the crystal's structure and ground state.", "In our tests on oxides, the gap in r²SCAN with a U missed measured ones by 0.5 eV on average, and was about as often too wide as too narrow.", "r²SCAN+U can choose the wrong magnetic order, or give one to a crystal that really has none."], "caution": "Some of these results are doubtful; see the notes after them.", "values": {"anisotropy_constant_MJ_per_m3": 0.0082, "anisotropy_energy_meV_per_magnetic_atom": 0.0033, "easy_axis": "[0.04 0 1]", "hard_axis": "[1 0 −0.01]", "direction_is_clear_of_the_known_error": false, "orbital_moments_μB": {"spins along [0.04 0 1]": {"Cr": -0.027}, "spins along b": {"Cr": -0.026}}}, "structure": {"cell": {"a": 4.594, "b": 5.578, "c": 5, "beta": 91.07}, "sites": [["Cr", "2e", 0, 0.1505, 0.25], ["Nb", "2f", 0.5, 0.6783, 0.25], ["O", "4g", 0.2289, 0.1138, 0.9196], ["O", "4g", 0.2729, 0.3855, 0.4206]], "relaxed_in": "r²SCAN+U (U = 1 eV on Cr)", "starting_structure": "a calculated one from the Alexandria database"}, "ground_state": {"method": "r²SCAN+U", "program": "dft", "energy_above_hull_meV_per_atom": 0, "magnetic_order": "antiferromagnetic"}, "notes_on_the_results": {"notes": ["In the calculated order, spins are parallel out to 3.01 Å, and opposed in all of the Cr–Cr pairs at 4.59 Å and in none at 4.63 Å. The real crystal's pattern can be another.", "The easiest direction comes out as [0.04 0 1]. Spins along b cost 0.0033 meV per magnetic atom more, and along [1 0 −0.01], the hardest, 0.0819. The barrier between the first two is K = 0.0082 MJ/m³. K is less than semilocal functionals usually miss by in an insulator, so which direction is easier isn't settled.", "In meV per magnetic atom, the energy along b less that along [0.04 0 1] is made of −0.0117 from spin–orbit coupling in second variation and +0.0150 from the dipolar fields between the atoms (without a sample's shape). Half the change in each element's spin–orbit energy is Cr −0.0143, Nb +0.0031, O −0.0005. That splits what two elements cause together equally between them, and would add up to the first part if second order were exact.", "Orbital moments are means over a site's atoms, projected on orthogonalised (Löwdin) atomic orbitals, in second variation, and positive where parallel to the atom's spin.", "The dipolar part is summed over the spin density of the run without spin–orbit coupling. It leaves out each atom's field on itself, taking an atom to be all the points that lie nearest to it. With touching spheres as the atoms, it would be +0.0134 meV per magnetic atom, in place of +0.0150.", "In its projected form, r²SCAN sees the spin density only along the direction that is being tested, so a tilt of the spins away from that direction has no exchange field.", "The finest k-mesh has 320 points, with a smearing of 0.05 eV. The directions are compared by their free energies at that smearing. The PAW data and the cutoff, of 594 eV, are the defaults of the DFT code."]}, "run_times": {"this_property": ["r²SCAN single point (24 atoms, 40 k-points, spin-polarised): 60 s on 4 vCPUs (Intel Xeon).", "NumPy and SciPy, dipolar sum over the spin density: 35 s on 4 vCPUs (Intel Xeon).", "r²SCAN single point with force-theorem magnetic anisotropy, continued from the converged state, 2 runs (24 atoms, 40 k-points, spin-polarised): 2.6 min and 8.0 min (320-point k-mesh for the non-self-consistent bands) on 4 vCPUs (Intel Xeon).", "Together these used 49 vCPU-minutes."]}}